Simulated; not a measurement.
{"material": "amorphous SiO₂/largely crystalline HfO₂ with an oxide layer of Tb, at 10.9×10¹⁴ cations/cm²", "family": "thinner and thicker dipole layers between amorphous silica and largely crystalline hafnia", "design": {"dopant": "Tb", "codopant": null, "share": 50, "cations": 12}, "added_cations_1e14_per_cm2": {"Tb": 10.88}, "method": "Learned potentials made this structure. NEP89 quenched the two films, and PET-MAD relaxed them, and then, with every mass set to 25 u, melted the middle of the stack at 5000 K, held it at 3200 K for 4.5 ps, cooled it to 1400 K in 9 ps and then to 100 K, and relaxed it. r²SCAN in our DFT code at 500 eV (PAW, Γ point, dipole correction) then relaxed it for up to 12 steps, towards 0.12 eV/Å. Atoms tagged 0 stayed where the potentials put them, and those tagged 2 moved as one body. The undoped stacks' and crystalline oxides' values were calculated beforehand in our DFT code, with the same PAW files. A threshold shift is the vacuum step of a blank, which is the same stack with a layer of HfO₂, less this stack's. The learned potential is poor for open 4f shells, so it melted Y in place of Tb, and only the DFT relaxation tells the two apart. There Tb is trivalent, with its 4f electrons held in the core, so their levels are left out of the gap. The blank's layer has as many cations as this one. What HSE06 adds to the blank is taken from a blank with eight. No cell was tested for whether bonds still join the silica to the hafnia.", "check_against_measurements": "At this dose the method failed its check. With La, Al and Y, mean shifts from the blank were 0.37 V off, where predicting no shift gives 0.29, though the three came out in the measured order. From the stack with no layer, which wasn't the check's zero, they were 0.20 V off. The measured values were interpolated or scaled from other doses, and the other elements and quantities are unchecked at this one. No measured shift was compared for Tb.", "limits": "There is no silicon channel, gate metal or fixed charge, and the layer was put at the interface by hand. The potentials have no explicit long-range electrostatics. PET-MAD's energies favour large dipoles more than r²SCAN's do, so it probably exaggerates differences between layers. The slab's free faces can set its gap. The melt's height is fixed by an assumed volume for each oxide, which the added thickness mostly repeats.", "note": "This is one small glass. Its step scatters from glass to glass by 0.6 to 1.2 V, depending on the layer, so only the mean of many is a prediction. A state's shares are as our DFT code divides it among the atoms, and another division would give other shares.", "caution": "Some of these results are doubtful; see the notes after them.", "zero_of_the_shifts": "The blank only adds HfO₂ to HfO₂, which should shift nothing, yet its vacuum step lies 0.41 ± 0.05 V from that of the stack with no layer, for an unknown cause. So the zero of these shifts is unsure by about that much, and those from the blank were mostly more negative than the measured ones.", "threshold_shift_of_all_cells_V": {"mean": -0.633, "standard_error": 0.089, "cells": 128, "mean_from_the_stack_with_no_layer": -0.223}, "r2SCAN": {"vacuum_step_hafnia_less_silica_eV": 0.914, "slab_gap_eV": 3.083, "highest_filled_state_shares": {"O": 0.95, "Si": 0.0, "Hf": 0.05, "Tb": 0.0}, "lowest_empty_state_shares": {"O": 0.71, "Si": 0.25, "Hf": 0.0, "Tb": 0.04}, "threshold_shift_V": -3.461, "largest_force_left_eV_per_angstrom": 0.111, "dopants": {"Tb": {"effective_coordination_number": 5.43, "oxygen_bond_angstrom": 2.293, "share_of_its_oxygens_on_Si": 0.4, "share_of_its_oxygens_on_Hf": 0.56}}, "Si_O_Si_bridges": 41, "oxygens_on_one_Si": 14, "O_O_bonds": 0}, "structure_from_the_learned_potentials": {"cell_angstrom": [10.5, 10.5, 31.0], "elements": "O O Si O O O O Si Si O O Si O O O Si O O Si Si Si O O Si O O O Si O O Si Si O O O O O Si Si O O O Si Si O O Si O O Si O O O O O O O O O Si O Si Si O O O O Si Si O O Si Hf O O O Hf Hf O O O Hf O Hf O Hf Hf O O Hf Hf O O O O Hf O O O O Hf Hf O Hf Hf O O O O O O O O O Hf Hf Hf Hf O O O O O Hf O O Hf O O O O Hf O O O Hf Hf O O O Hf O O O O Tb O O O O Tb O O O Tb Tb Tb O O Tb O O Tb O O Tb O O Tb O O Tb Tb Tb", "tags": "100010111010110001101101111100110011101101010001000101011110010100001000112212121111212222222122211212122112112211121222122111111112122211221221111111111111111111111111111111", "positions_angstrom": [[1.261, 5.127, 11.914], [0.514, 7.755, 8.271], [7.578, 5.099, 6.309], [5.448, 2.96, 7.664], [10.367, 2.963, 17.05], [6.96, 9.418, 6.092], [7.968, 4.183, 14.704], [10.388, 5.989, 11.775], [3.385, 0.119, 9.794], [1.35, 4.02, 5.725], [0.232, 2.243, 14.522], [0.034, 3.964, 6.709], [2.704, 0.809, 11.169], [3.851, 5.511, 11.431], [3.249, 5.728, 5.955], [6.077, 6.374, 8.563], [7.47, 6.648, 5.736], [10.054, 6.277, 10.213], [2.123, 2.292, 11.641], [3.808, 7.034, 6.719], [8.997, 5.201, 14.086], [9.124, 5.206, 12.446], [5.039, 7.69, 5.89], [5.409, 0.681, 16.403], [0.162, 5.235, 14.539], [2.84, 2.684, 13.043], [5.821, 6.652, 12.717], [5.468, 5.64, 11.535], [6.71, 7.757, 7.996], [0.316, 5.029, 7.901], [7.854, 0.895, 9.548], [0.455, 1.126, 13.384], [4.504, 6.445, 8.093], [2.979, 3.756, 7.796], [8.974, 8.324, 17.33], [4.548, 9.736, 10.456], [9.707, 0.082, 13.151], [4.164, 3.02, 8.62], [0.116, 6.936, 14.338], [7.883, 0.098, 11.003], [4.05, 3.232, 5.472], [2.04, 5.959, 9.564], [5.555, 2.891, 6.057], [8.142, 0.341, 12.684], [9.461, 0.794, 8.903], [3.743, 1.508, 9.029], [9.966, 0.881, 7.374], [7.26, 2.353, 10.059], [0.534, 10.145, 7.061], [2.902, 4.169, 6.205], [2.411, 9.718, 8.8], [6.096, 6.382, 10.196], [6.595, 4.036, 5.545], [6.262, 4.23, 11.869], [0.008, 2.388, 7.097], [5.377, 1.87, 12.046], [7.728, 1.689, 13.464], [2.363, 3.415, 10.48], [1.754, 0.24, 13.896], [0.559, 6.25, 8.912], [9.084, 4.483, 6.144], [5.97, 2.86, 10.932], [1.488, 8.949, 7.715], [4.905, 3.622, 9.942], [8.576, 0.774, 6.564], [6.12, 1.372, 5.882], [6.996, 5.216, 7.845], [7.029, 0.372, 6.818], [2.446, 5.016, 10.814], [2.605, 8.134, 6.829], [6.599, 0.377, 8.442], [6.583, 7.89, 6.372], [6.792, 2.014, 19.215], [4.659, 5.648, 20.57], [6.438, 5.551, 25.52], [1.519, 0.303, 23.714], [6.515, 5.167, 20.32], [2.63, 9.05, 23.995], [10.45, 5.922, 21.43], [9.296, 3.802, 23.515], [3.798, 7.186, 16.791], [1.724, 7.075, 21.066], [0.157, 7.798, 19.852], [3.761, 3.826, 21.274], [3.995, 2.053, 25.484], [1.576, 2.982, 18.274], [0.043, 0.3, 25.101], [4.049, 0.304, 23.52], [9.244, 2.053, 25.475], [2.633, 2.053, 24.004], [7.88, 5.551, 23.992], [9.242, 5.556, 25.471], [6.439, 9.046, 25.52], [8.505, 2.235, 21.893], [1.186, 2.051, 25.528], [5.294, 0.298, 25.104], [4.046, 3.8, 23.52], [3.797, 9.822, 19.849], [6.241, 5.44, 18.306], [6.765, 3.799, 23.713], [9.007, 7.481, 21.099], [5.293, 7.298, 25.098], [3.064, 3.742, 19.393], [5.294, 3.799, 25.105], [7.881, 2.05, 23.997], [7.985, 5.461, 21.846], [8.719, 1.254, 19.251], [1.516, 3.801, 23.714], [5.607, 3.246, 20.5], [7.882, 9.011, 21.994], [9.293, 7.3, 23.508], [6.766, 0.3, 23.71], [2.539, 5.387, 21.877], [2.745, 2.02, 21.717], [7.337, 7.206, 17.867], [0.041, 3.801, 25.103], [8.712, 0.344, 21.208], [2.63, 5.553, 23.998], [1.185, 5.554, 25.522], [9.297, 0.305, 23.513], [8.497, 9.198, 19.813], [4.044, 7.298, 23.514], [6.438, 2.047, 25.524], [9.476, 4.039, 21.409], [8.03, 3.817, 19.892], [0.173, 0.042, 20.86], [2.186, 0.275, 20.794], [6.606, 0.566, 20.583], [1.618, 1.067, 18.922], [7.355, 7.037, 20.033], [9.131, 5.868, 17.807], [0.041, 7.3, 25.095], [2.243, 8.9, 21.786], [1.512, 7.301, 23.703], [3.996, 9.049, 25.47], [7.88, 9.05, 23.99], [9.101, 3.952, 18.18], [7.403, 9.495, 13.213], [6.764, 7.3, 23.702], [1.187, 9.048, 25.52], [3.666, 8.806, 18.064], [9.245, 9.052, 25.465], [3.994, 5.554, 25.475], [5.684, 8.371, 18.502], [4.366, 4.78, 14.758], [5.908, 3.312, 14.047], [4.99, 1.566, 15.038], [4.103, 10.123, 16.513], [0.58, 1.913, 11.946], [5.464, 1.414, 17.846], [0.72, 6.987, 17.648], [4.581, 8.97, 13.48], [6.684, 7.511, 15.971], [6.929, 0.152, 16.052], [3.911, 5.515, 18.293], [5.9, 8.7, 11.822], [1.644, 0.278, 16.168], [2.624, 7.067, 19.229], [0.101, 3.701, 19.664], [10.03, 9.997, 18.568], [0.271, 7.272, 12.74], [0.858, 7.735, 15.442], [3.916, 0.518, 13.27], [2.429, 2.294, 16.505], [1.9, 4.942, 17.2], [8.798, 1.93, 15.711], [1.639, 9.118, 17.665], [8.937, 6.84, 14.499], [2.153, 3.848, 15.083], [9.907, 0.123, 16.284], [7.646, 2.879, 17.352], [4.858, 7.072, 14.879], [5.984, 9.082, 20.53], [8.277, 9.038, 15.411]]}, "structure_after_r2SCAN": {"cell_angstrom": [10.5, 10.5, 31.0], "elements": "O O Si O O O O Si Si O O Si O O O Si O O Si Si Si O O Si O O O Si O O Si Si O O O O O Si Si O O O Si Si O O Si O O Si O O O O O O O O O Si O Si Si O O O O Si Si O O Si Hf O O O Hf Hf O O O Hf O Hf O Hf Hf O O Hf Hf O O O O Hf O O O O Hf Hf O Hf Hf O O O O O O O O O Hf Hf Hf Hf O O O O O Hf O O Hf O O O O Hf O O O Hf Hf O O O Hf O O O O Tb O O O O Tb O O O Tb Tb Tb O O Tb O O Tb O O Tb O O Tb O O Tb Tb Tb", "tags": "100010111010110001101101111100110011101101010001000101011110010100001000112212121111212222222122211212122112112211121222122111111112122211221221111111111111111111111111111111", "positions_angstrom": [[1.156, 5.105, 11.881], [0.514, 7.755, 8.271], [7.578, 5.099, 6.309], [5.448, 2.96, 7.664], [9.911, 3.006, 16.775], [6.96, 9.418, 6.092], [7.627, 4.198, 14.505], [10.243, 5.902, 11.68], [3.373, 0.122, 9.78], [1.35, 4.02, 5.725], [-0.023, 2.223, 14.326], [0.034, 3.964, 6.709], [2.633, 0.791, 11.112], [3.787, 5.486, 11.424], [3.249, 5.728, 5.955], [6.077, 6.374, 8.563], [7.47, 6.648, 5.736], [9.972, 6.211, 10.117], [2.062, 2.289, 11.555], [3.808, 7.034, 6.719], [8.653, 5.199, 13.873], [8.96, 5.086, 12.257], [5.039, 7.69, 5.89], [5.035, 0.638, 16.256], [-0.223, 5.324, 14.437], [2.739, 2.712, 12.952], [5.741, 6.584, 12.704], [5.408, 5.587, 11.515], [6.71, 7.757, 7.996], [0.316, 5.029, 7.901], [7.834, 0.895, 9.525], [0.277, 1.131, 13.185], [4.504, 6.445, 8.093], [2.979, 3.756, 7.796], [8.596, 8.292, 17.184], [4.543, 9.72, 10.355], [9.596, 0.043, 12.893], [4.164, 3.02, 8.62], [-0.323, 7.004, 14.148], [7.797, 0.007, 10.884], [4.05, 3.232, 5.472], [2.021, 5.987, 9.579], [5.555, 2.891, 6.057], [8.019, 0.296, 12.535], [9.461, 0.794, 8.903], [3.743, 1.508, 9.029], [9.966, 0.881, 7.374], [7.247, 2.339, 10.072], [0.534, 10.145, 7.061], [2.902, 4.169, 6.205], [2.411, 9.718, 8.8], [6.062, 6.343, 10.186], [6.595, 4.036, 5.545], [6.179, 4.183, 11.876], [0.008, 2.388, 7.097], [5.223, 1.814, 11.957], [7.589, 1.643, 13.273], [2.32, 3.424, 10.402], [1.561, 0.266, 13.74], [0.559, 6.25, 8.912], [9.084, 4.483, 6.144], [5.927, 2.811, 10.94], [1.488, 8.949, 7.715], [4.911, 3.634, 9.919], [8.576, 0.774, 6.564], [6.12, 1.372, 5.882], [6.996, 5.216, 7.845], [7.029, 0.372, 6.818], [2.381, 5.002, 10.814], [2.605, 8.134, 6.829], [6.599, 0.377, 8.442], [6.583, 7.89, 6.372], [6.317, 2.038, 19.029], [4.143, 5.678, 20.307], [5.853, 5.578, 25.227], [0.934, 0.33, 23.421], [5.991, 5.189, 20.058], [2.045, 9.076, 23.703], [9.909, 5.932, 21.158], [8.711, 3.828, 23.222], [3.274, 7.234, 16.536], [1.194, 7.11, 20.814], [-0.364, 7.819, 19.61], [3.242, 3.858, 21.026], [3.411, 2.08, 25.191], [1.082, 3.036, 18.068], [-0.541, 0.326, 24.808], [3.464, 0.33, 23.227], [8.66, 2.079, 25.182], [2.048, 2.079, 23.712], [7.295, 5.577, 23.699], [8.658, 5.582, 25.178], [5.855, 9.072, 25.227], [7.933, 2.262, 21.584], [0.602, 2.078, 25.235], [4.71, 0.324, 24.812], [3.462, 3.826, 23.228], [3.295, 9.865, 19.596], [5.754, 5.483, 18.046], [6.18, 3.825, 23.42], [8.478, 7.492, 20.872], [4.708, 7.324, 24.805], [2.569, 3.78, 19.145], [4.709, 3.826, 24.813], [7.297, 2.076, 23.705], [7.447, 5.486, 21.567], [8.227, 1.302, 18.989], [0.931, 3.828, 23.422], [5.093, 3.277, 20.264], [7.346, 9.028, 21.714], [8.709, 7.326, 23.216], [6.181, 0.326, 23.418], [1.997, 5.41, 21.582], [2.188, 2.061, 21.432], [6.895, 7.229, 17.678], [-0.544, 3.827, 24.81], [8.198, 0.361, 20.965], [2.045, 5.579, 23.705], [0.601, 5.58, 25.229], [8.713, 0.331, 23.22], [7.956, 9.226, 19.549], [3.459, 7.325, 23.221], [5.854, 2.074, 25.231], [8.935, 4.063, 21.138], [7.508, 3.858, 19.604], [-0.337, 0.071, 20.603], [1.678, 0.31, 20.527], [6.112, 0.584, 20.346], [1.105, 1.092, 18.64], [6.819, 7.072, 19.806], [8.624, 5.857, 17.57], [-0.544, 7.327, 24.802], [1.704, 8.94, 21.506], [0.928, 7.328, 23.41], [3.411, 9.075, 25.177], [7.295, 9.076, 23.697], [8.584, 3.943, 17.896], [7.256, 9.48, 13.085], [6.179, 7.326, 23.41], [0.603, 9.074, 25.227], [3.175, 8.826, 17.834], [8.66, 9.078, 25.173], [3.41, 5.58, 25.183], [5.186, 8.387, 18.233], [3.96, 4.85, 14.682], [5.481, 3.441, 14.066], [4.706, 1.619, 14.948], [3.694, 10.12, 16.223], [0.498, 1.947, 11.772], [5.01, 1.33, 17.704], [0.206, 7.037, 17.449], [4.384, 8.904, 13.28], [6.327, 7.522, 15.78], [6.524, 0.072, 15.895], [3.421, 5.557, 18.042], [5.807, 8.621, 11.728], [1.221, 0.371, 16.015], [2.138, 7.125, 18.992], [-0.425, 3.712, 19.398], [9.557, 10.042, 18.354], [0.02, 7.245, 12.571], [0.229, 7.936, 15.254], [3.742, 0.473, 13.258], [2.056, 2.371, 16.348], [1.41, 4.986, 16.976], [8.404, 1.933, 15.453], [1.179, 9.166, 17.454], [8.502, 6.85, 14.149], [1.738, 3.913, 14.938], [9.479, 0.132, 16.064], [7.133, 2.889, 17.032], [4.49, 7.126, 14.735], [5.471, 9.088, 20.278], [7.967, 9.026, 15.26]]}, "notes_on_the_results": {"known_limit": "Where our DFT code holds a lanthanide's 4f shell in the core, it uses pslibrary's PAW files with an added f projector. That projector was set by agreement with VASP, so a repeat in VASP isn't wholly independent. "}, "run_times": ["melt and quench of 2 cells with the learned potential PET-MAD, 64 runs (174 atoms): 2,714 to 5,619 s each on 4 vCPUs (AMD EPYC, Intel Xeon).", "r²SCAN relaxation in our DFT code, 128 runs (174 atoms): 144 to 793 s each on 16 vCPUs (AMD EPYC, Intel Xeon).", "HSE06 single point in our DFT code, 4 runs (174 atoms): 538 to 1,112 s each on 16 vCPUs (AMD EPYC, Intel Xeon)."]}